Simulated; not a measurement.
{"film": "amorphous In–Ga–Zn oxide (In:Ga:Zn = 10:1:1)", "defect": "one added H", "method": "Plane-wave PAW DFT in VASP 6.6.1, with the potentials In_d, Ga_d_GW, Zn, O and H, at 450 eV, in a periodic amorphous cell of about 72 metal atoms, made self-consistent at the one k-point (¼, ¼, ¼). Each run begins with a rough one in PBEsol, which in a charged cell gives a BRMIX warning, as it starts from neutral atoms. Every run is a single point at a structure that r²SCAN relaxed in our DFT code, in a cell that a learned potential had quenched. A defect's structure is a minimum from a search about one site. It needn't be the lowest there, nor its charge the stable one. The cell has one defect for about 100 O, and a uniform background cancels any charge. Its O are matched to the perfect film's by the least movement, which also names any vacant site, and a distance from the defect is from the nearest of that site and its H. r²SCAN and LAK are meta-GGAs, and HSE06 is a screened hybrid. A quadrupole coupling, as NMR sees it, is C_Q = eQV_zz/h, where V_zz is the largest principal value in size of the electric field gradient at the nucleus, with the atoms at rest and no spin. η is that tensor's asymmetry, from 0 to 1, and near 1 the sign of C_Q means little. Q is 2.85783 for ²H, −25.58 for ¹⁷O, 772 for ¹¹⁵In, 107 for ⁷¹Ga and 122 for ⁶⁷Zn, in mb (Pyykkö, Mol. Phys. 116, 1328, 2018), the last good to 8%. The cores are frozen, so their polarisation is left out. The atoms described are any H, any hydroxyl's O, the nearest metal to any H on metal and, where electrons are trapped, the nearby metal or pair of metals whose spheres gain most s electrons in r²SCAN. Beside an H, those must also match the metals that hold the electrons in our DFT code. If that leaves no O or no metal, the most changed one is added, which is that within 4 Å whose 1s level the defect moves most, up or down. In, Ga and Zn count as bonded to O within 2.65, 2.35 and 2.5 Å, and to H within 2.45, 2.2 and 2.25, and H to O within 1.3.", "film's_making": "The film is modelled by 7 cubic, periodic and stoichiometric cells of 177 atoms, with no surface and no hydrogen of their own. A learned potential cooled each from a melt, at 30 K/ps from 1,900 to 700 K, at no pressure. Most compositions were cooled more slowly, but those like this one then tend to crystallise. 1 more of this film's cells was dropped for beginning to crystallise. r²SCAN relaxed the cells to zero pressure, though a cube keeps a shear stress of about 1 GPa, and aged them: it put a vacancy (neutral, and +2) or a proton at each O, or a hydride beside each metal atom, relaxed, undid that and relaxed again, and kept any form that was over 0.04 eV lower with no O–O or metal–metal bond. A wider search can still find lower ones. A sputtered or ALD film isn't made so, and its structure may differ.", "known_errors": "Against PySCF's r²SCAN with all electrons in 11 small molecules, the gradients at In, Ga and Zn were on average 10 to 12% too small with the usual potentials, and 2 to 4% with semicore ones, which free the next s and p shells. With either they were about 4% too small at O, and 3% too large at H. In four cells of amorphous InGaZnO₄, semicore potentials raised In's by 10%, Ga's by 9% and Zn's by 4%. No value here is corrected for that. In five defects' cells with the usual potentials, a cutoff of 600 eV or four k-points moved an element's in r²SCAN by under 1% on average. No larger cell was tried, and no second code has repeated a film.", "lab_check": "Against seven measured couplings of Zn, Ga and O in crystalline oxides and hydroxides, r²SCAN's median miss was 20%, which misses our bar of 15%, LAK's 20% and HSE06's 18%. r²SCAN's were 20 to 26% too small at three Ga, 43% at the one Zn, and up to 17% too large at three O. With semicore potentials, which we tried afterwards, its median miss was 18%. We found none at In or H, or in a film.", "series": "Quadrupole couplings: added H atoms in amorphous In–Ga–Zn oxide (In:Ga:Zn = 10:1:1)", "cell": {"name": "cell 3, site 87", "atoms_with_no_defect": "In60 Ga6 Zn6 O105", "side_Å": 13.24, "film's_density_g/cm³": 6.57}, "charge": "+1", "hydrogen_is": "a hydroxyl", "atoms_within_4_Å_of_the_defect_or_described_below,_by_their_numbers_in_this_cell,_xyz_in_Å": "H 177: 0.00 0.00 0.00; O 132: 0.04 -0.58 0.82; O 164: -0.17 1.05 -1.20; Zn 68: -1.27 1.79 0.34; In 54: 1.15 -2.28 0.19; In 9: 1.78 0.84 -1.81; O 84: 2.55 -0.79 -0.49; O 127: 0.17 2.41 1.41; In 17: 0.73 0.50 2.68; O 100: 0.36 -1.85 -2.17; O 161: -2.66 0.54 1.02; In 46: -2.02 -1.45 1.51; In 15: -1.67 -1.71 -2.12; O 156: -1.08 -0.51 3.23; O 87: -2.92 -1.80 -0.42; O 151: -0.67 -3.25 1.09; In 22: -1.40 1.97 -2.70; O 102: -2.63 2.40 -0.90; O 74: 2.99 2.04 -0.60; O 141: 2.67 1.10 2.30; O 104: -2.67 0.15 -2.70; In 26: 1.85 3.32 0.49; In 20: 3.87 0.55 0.63; In 24: -3.88 0.45 -0.82", "nuclei": [{"nucleus": "²H of atom 177", "is": "a hydroxyl's H", "neighbours_(and_how_many_O_each_metal_has)": "nearest O at 1.008 and 1.60 Å; its O has In at 2.13 Å (6 O), In at 2.25 Å (6 O), In at 2.34 Å (6 O)", "C_Q_MHz": {"r²SCAN": 0.172, "LAK": 0.168, "HSE06": 0.172}, "η": {"r²SCAN": 0.08, "LAK": 0.09, "HSE06": 0.08}}, {"nucleus": "¹⁷O of atom 132", "is": "a hydroxyl's O", "neighbours_(and_how_many_O_each_metal_has)": "In at 2.13 Å (6 O), In at 2.25 Å (6 O), In at 2.34 Å (6 O); H at 1.008 Å", "from_the_defect_Å": 1.01, "in_the_perfect_film": "In at 2.07 Å (6 O), In at 2.12 Å (6 O), In at 2.21 Å (6 O), Zn at 2.30 Å (5 O)", "moved_from_there_Å": 0.16, "in_the_perfect_film_in_r²SCAN": {"C_Q_MHz": 4.0, "η": 0.55}, "C_Q_MHz": {"r²SCAN": -4.0, "LAK": -4.33, "HSE06": -3.96}, "η": {"r²SCAN": 0.68, "LAK": 0.59, "HSE06": 0.7}}, {"nucleus": "⁶⁷Zn of atom 68", "is": "the most changed metal within 4 Å", "neighbours": "O at 1.91, 1.93, 1.98 and 2.03 Å; nearest metal In at 3.05 Å", "from_the_defect_Å": 2.22, "in_the_perfect_film": "O at 1.94, 1.95, 1.98, 2.07 and 2.30 Å; nearest metal In at 3.08 Å", "moved_from_there_Å": 0.48, "in_the_perfect_film_in_r²SCAN": {"C_Q_MHz": 17.3, "η": 0.6}, "C_Q_MHz": {"r²SCAN": -25.1, "LAK": -25.3, "HSE06": -26.1}, "η": {"r²SCAN": 0.95, "LAK": 0.95, "HSE06": 0.91}}], "other_atoms_within_4_Å": {"columns": "the atom (and its neighbours), its distance from the defect in Å, C_Q in MHz in the perfect film in r²SCAN, the same here in r²SCAN, LAK and HSE06, and η here in r²SCAN", "rows": ["O 164 (In2Zn) 1.60 3.61 4.00 3.68 4.26 0.61", "In 54 (6 O) 2.56 -258 198 196 207 0.83", "In 9 (5 O) 2.67 161 -140 -140 -146 0.70", "O 84 (In4) 2.71 -1.61 -1.97 -1.85 -2.11 0.64", "O 127 (In3Zn) 2.80 3.15 -2.33 -2.23 -2.38 0.54", "In 17 (6 O) 2.82 254 -254 -254 -268 0.63", "O 100 (In4) 2.87 3.34 3.54 3.39 3.67 0.42", "O 161 (In3Zn) 2.90 -1.22 -0.86 -0.79 -0.95 0.93", "In 46 (6 O) 2.91 83 189 187 199 0.38", "In 15 (5 O) 3.19 -335 -323 -320 -343 0.09", "O 156 (In3Zn) 3.44 1.79 2.34 2.17 2.52 0.64", "O 87 (In4) 3.46 2.22 2.52 2.36 2.66 0.39", "O 151 (In3Ga) 3.49 -2.19 -1.90 -1.85 -1.88 0.69", "In 22 (6 O) 3.62 -199 133 131 139 0.47", "O 102 (In2GaZn) 3.67 -3.05 -2.80 -2.69 -2.91 0.32", "O 74 (In3) 3.67 -2.84 -3.20 -3.06 -3.32 0.65", "O 141 (In3Zn) 3.69 2.71 3.02 2.85 3.19 0.91", "O 104 (In3Ga) 3.79 0.57 0.61 0.59 -0.65 0.92", "In 26 (4 O) 3.83 -113 -144 -141 -152 0.52", "In 20 (6 O) 3.96 72 80 80 82 0.54", "In 24 (7 O) 3.99 -119 -116 -116 -121 0.65"]}, "run_times": ["r²SCAN ground state, with core levels and field gradients, in VASP, 2 runs (177 to 178 atoms): 691 to 698 s each on 16 vCPUs (AMD EPYC).", "LAK ground state, with core levels and field gradients, in VASP (178 atoms): 1,314 s on 16 vCPUs (AMD EPYC).", "HSE06 ground state, with core levels and field gradients, in VASP (178 atoms): 2,865 s on 16 vCPUs (Intel Xeon)."]}